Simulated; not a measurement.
{"formula": "PdS", "space_group": "P4_2/m", "property": "Raman spectrum", "method": {"name": "harmonic modes at Γ, from force constants and Raman tensors by perturbation theory in r²SCAN, with Placzek's formula for a powder's areas at 532 nm and 300 K, off resonance", "program": "The DFT code, with our own scripts for the modes, their symmetries and their areas", "known_error": "In our tests on 40 insulators, half of 110 measured Raman lines were met within 1.4%, and nine in ten within 7%."}, "notes": ["Strongest means of largest area. Widths aren't calculated, and a narrow line may stand taller.", "Only a few kinds of bond are examined in naming a mode's motion, so it may also stretch others."], "caution": "Some of these results are doubtful; see the notes after them.", "values": {"lines_allowed_by_symmetry": 16, "strongest_line_cm-1": null, "strongest_line_percent_of_area": null, "strongest_line_efficiency_1e-9_per_cm_per_sr": null, "total_efficiency_1e-9_per_cm_per_sr": null, "lines": [{"frequency_cm-1": 86, "symmetry": "Bg", "area_percent_of_strongest": null, "kinetic_energy_and_motion": "Pd 99%"}, {"frequency_cm-1": 115, "symmetry": "Bg", "area_percent_of_strongest": null, "kinetic_energy_and_motion": "Pd 99%"}, {"frequency_cm-1": 117, "symmetry": "Ag", "area_percent_of_strongest": null, "kinetic_energy_and_motion": "Pd 98%"}, {"frequency_cm-1": 123, "symmetry": "Eg", "area_percent_of_strongest": null, "kinetic_energy_and_motion": "Pd 77%, S 23%"}, {"frequency_cm-1": 131, "symmetry": "Ag", "area_percent_of_strongest": null, "kinetic_energy_and_motion": "Pd 81%, S 19%"}, {"frequency_cm-1": 142, "symmetry": "Eg", "area_percent_of_strongest": null, "kinetic_energy_and_motion": "Pd 82%, S 18%"}, {"frequency_cm-1": 142, "symmetry": "Bg", "area_percent_of_strongest": null, "kinetic_energy_and_motion": "Pd 80%, S 20%"}, {"frequency_cm-1": 302, "symmetry": "Eg", "area_percent_of_strongest": null, "kinetic_energy_and_motion": "S 84%, Pd 16%; stretches Pd–S"}, {"frequency_cm-1": 317, "symmetry": "Eg", "area_percent_of_strongest": null, "kinetic_energy_and_motion": "S 83%, Pd 17%; stretches Pd–S"}, {"frequency_cm-1": 319, "symmetry": "Ag", "area_percent_of_strongest": null, "kinetic_energy_and_motion": "S 85%; stretches Pd–S"}, {"frequency_cm-1": 332, "symmetry": "Bg", "area_percent_of_strongest": null, "kinetic_energy_and_motion": "S 80%, Pd 20%; stretches Pd–S"}, {"frequency_cm-1": 340, "symmetry": "Eg", "area_percent_of_strongest": null, "kinetic_energy_and_motion": "S 93%; stretches Pd–S"}, {"frequency_cm-1": 363, "symmetry": "Ag", "area_percent_of_strongest": null, "kinetic_energy_and_motion": "S 98%; stretches Pd–S"}, {"frequency_cm-1": 366, "symmetry": "Bg", "area_percent_of_strongest": null, "kinetic_energy_and_motion": "S 99%"}, {"frequency_cm-1": 370, "symmetry": "Ag", "area_percent_of_strongest": null, "kinetic_energy_and_motion": "S 97%; stretches Pd–S"}, {"frequency_cm-1": 387, "symmetry": "Bg", "area_percent_of_strongest": null, "kinetic_energy_and_motion": "S 99%; stretches Pd–S"}], "optical_modes_by_where_symmetry_allows_them": {"Raman": "5Ag + 6Bg + 5Eg", "infrared": "5Au + 7Eu", "neither Raman nor infrared": "5Bu"}, "mean_electronic_permittivity": null}, "structure": {"cell": {"a": 6.474, "c": 6.636}, "sites": [["Pd", "2c", 0, 0.5, 0], ["Pd", "2e", 0, 0, 0.25], ["Pd", "4j", 0.4681, 0.2573, 0], ["S", "8k", 0.193, 0.3079, 0.2287]], "relaxed_in": "r²SCAN", "starting_structure": "a measured one from the Crystallography Open Database"}, "ground_state": {"method": "r²SCAN", "program": "dft", "energy_above_hull_meV_per_atom": 0, "magnetic_order": "none"}, "notes_on_the_results": {"notes": ["In r²SCAN the crystal has almost no gap, so any laser would be in resonance.", "In r²SCAN the least direct gap is only 0.29 eV, under our limit of 0.7 eV, below which a response of third order depends strongly on the gap, and may not be converged. So the lines' areas, the permittivity and any longitudinal frequency are unsettled, and nothing that rests on them counts as a value.", "By the unsettled areas, the line of largest area, at 363 cm⁻¹ and of symmetry Ag, has an efficiency of 149467 × 10⁻⁹ per cm and steradian, and 51% of the area of all the lines. Together, they have 295033 × 10⁻⁹ per cm and steradian.", "In the vibration at 363 cm⁻¹, with the largest move of an atom taken as 0.1 Å, the first-order changes of length include −0.05 to +0.07 Å for Pd–S (2.33 to 2.36 Å long, and changing most at 2.36).", "For the three strongest lines by the unsettled areas, the sites with at least 15% of the kinetic energy are: S (98%) in the Ag line at 363 cm⁻¹; S (85%) in the Ag line at 319 cm⁻¹; Pd3 (98%) in the Ag line at 117 cm⁻¹. An element's sites are numbered in the structure's order.", "With a least direct gap of only 0.29 eV in r²SCAN, the Raman strengths are rough, and in our test a gap of 1.2 eV gave ZnO the wrong strongest line. They grow fast as a gap narrows, so any error in the gap shows in them, and a laser of 2.33 eV that is near the real gap, or above it, gives other strengths, by resonance.", "A separate calculation of its harmonic spectrum, by frozen waves, found no imaginary mode at its own wavevectors.", "The remaining notes are on the crystal's structure and ground state.", "In r²SCAN, a gap as narrow as this crystal's is often half the real one, or less."]}, "run_times": {"this_property": ["r²SCAN DFPT Γ-point phonons with their ground state (16 atoms, 128 k-points): 60 s on 16 vCPUs (AMD EPYC).", "r²SCAN DFPT Raman tensors and χ⁽²⁾ with their ground state (16 atoms, 4×4×4 k-mesh, 900-point k-mesh for the density and further k-points of its own for the field's response): 9.9 min on 16 vCPUs (AMD EPYC).", "Together these used 2.9 vCPU-hours."]}}